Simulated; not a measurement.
{"formula": "CaV2O6", "space_group": "C2/m", "property": "barrier to an ion's migration", "of": {"ion": "Ca", "charge": 2, "mechanism": "vacancy", "path": "the easiest"}, "method": {"name": "r²SCAN in a supercell, on paths from nudged elastic bands in the learned potential PET-MAD", "program": "The DFT code, with UPET 0.3.1 and ASE 3.30 for the paths", "known_error": "For doubly charged ions in crystals without moments we have compared only four barriers with measurements, which plain r²SCAN missed by 0.1 to 0.3 eV, three of them too low."}, "notes": ["The barrier is the least energy, above the lowest form of one isolated vacancy, at which the hops that were found join into an endless path. The energy to make the vacancy, its binding to other defects, and zero-point motion are left out.", "The supercell has 54 atoms and repeats every 9.5 Å, with the crystal's lattice held. The vacancy is made by removing Ca²⁺, against a uniform background charge, so no polaron goes with it.", "The potential's own values come from structures that the learned potential PET-MAD relaxed and DFT didn't. The potential was trained on r²SCAN, and has no notion of charge.", "Within one search, any second potential only recalculates the energies, with no atom moved, and its figures aren't given here.", "The search follows a limited number of forms and hops, and can miss a lower path.", "Fixed settings of the search for hops, unless a run says otherwise: BFGS relaxes the defect's forms to 0.015 eV/Å or for 150 steps, whichever comes first. A band starts with 5 to 9 images between its ends, and has springs of 1 eV/Å² and the improved tangent. FIRE moves it to 0.3 eV/Å or for 25 steps, and then, with its top image climbing and looser limits for the others, to 0.04 eV/Å or for 80 steps. A band that passes a resting place is split there. A top image that hasn't settled is then moved on its own, by BFGS. A hop is given up if its ends relax to other places, if over 0.12 eV/Å is left on its top image, or if an atom jumps over 2.2 Å between images. In a larger cell BFGS relaxes each form and saddle to 0.01 eV/Å or for 110 steps, with a saddle kept from moving along its band. Any band still running 120 minutes into the search is stopped, and so is any relaxation at 180 minutes.", "Fixed settings of DFT's correction of a hop: it takes up to 10 quasi-Newton steps, which start from the potential's force constants and move no atom over 0.2 Å. They end once the next is predicted to change the energy by under 0.02 eV, or 0.06 after the last that is allowed, and that change is added. A saddle whose first forces reach 0.15 eV/Å (rms) is also tested by a step off it, if any step is left.", "The remaining notes are on the crystal's structure and ground state.", "In our tests on thirteen oxides of pentavalent V, the gap in r²SCAN was from 13% narrower than the measured one to 30% wider, and more often wider."], "caution": "Some of these results are doubtful; see the notes after them.", "structure": {"cell": {"a": 10.114, "b": 3.636, "c": 7.131, "beta": 103.5}, "sites": [["Ca", "2a", 0, 0, 0], ["V", "4i", 0.2362, 0, 0.6712], ["O", "4i", 0.0902, 0, 0.7284], ["O", "4i", 0.246, 0, 0.3964], ["O", "4i", 0.3601, 0, 0.874]], "relaxed_in": "r²SCAN", "starting_structure": "a calculated one from the Materials Project"}, "values": {"barrier_eV": 1.13, "path_crosses_the_crystal": "along b", "hops_calculated_in_DFT": [{"between": "two Ca sites", "length_Å": 3.64, "direction": "along b", "saddle_above_the_lowest_form_eV": 1.13}], "neighbours_of_the_moving_ion": {"at_the_limiting_saddle": "4 O at 2.14 to 2.31 Å", "nearest_other_atom_there": "V at 3.25 Å", "nearest_O_there_had_they_not_moved": "1.47 to 2.45 Å", "nearest_O_when_it_is_on_its_lattice_site": "6 at 2.34 Å"}, "by_the_learned_potential_alone": {"barrier_without_size_correction_eV": null, "energies_along_the_limiting_hop_without_size_correction_eV": [0.0, 0.18, 0.65, 0.99, 0.99, 0.99, 0.67, 0.19, 0.0], "limiting_hop_bows_by_Å": 0.6}}, "ground_state": {"method": "r²SCAN", "program": "dft", "energy_above_hull_meV_per_atom": 0, "magnetic_order": "none"}, "notes_on_the_results": {"notes": ["The barrier isn't corrected for the strain between the defect and its periodic copies, which is often worth 0.1 eV. The potential's correction, from a cell of 324 atoms (16.1 Å), wasn't applied, since its energies, on structures that it relaxed and DFT didn't, shift there against each other by up to 0.42 eV, which is more than strain would explain, so the cell's size may matter more than usual. By a sum over point charges, the charge's interaction with its copies makes the barrier too high by about 0.8 eV divided by the static permittivity, which wasn't calculated.", "On the potential's vacancy and saddle, r²SCAN found forces of 0.10 eV/Å (rms). Relaxing them in r²SCAN moved atoms by up to 0.13 Å. That took 1 step for the vacancy and 1 step for the saddle.", "No barrier is given for all three directions, since Ca's sites don't join up in all three directions by hops of up to 6.3 Å, the longest that the search follows.", "The potential's own barrier has no value, since the top of a hop that may decide the barrier changes from 0.99 to 0.57 eV between supercells of 54 and 324 atoms. Taken as they stand, its energies give 0.99 eV in this supercell.", "The remaining notes are on the crystal's structure and ground state.", "Only estimates put some other structures of this formula higher, so one may still be lower. They rest partly on stored DFT results in the DFT code's r²SCAN and the DFT code's r²SCAN+rVV10, shifted by a fit to the scale of the DFT code's r²SCAN, and partly on a structure that a learned potential relaxed, and DFT didn't."]}, "run_times": {"this_property": ["The learned potential PET-MAD, relaxations and nudged elastic bands for a vacancy's hops (53 atoms, at least 2 paths, minima and saddles relaxed again with 323 atoms): 4.7 min on 16 vCPUs (AMD EPYC).", "The learned potential PET-MAD, finite-difference Hessian to precondition DFT's steps, 2 runs (53 atoms): 27 to 31 s each on 4 vCPUs (AMD EPYC).", "r²SCAN single point, 4 runs (53 atoms, 1 k-point, charged cell): 11 to 13 s each on 4 vCPUs (AMD EPYC), summing to 47 s.", "Together these used 83 vCPU-minutes."]}}